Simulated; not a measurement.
{"material": "amorphous Si₉₂B₈ oxynitride with 61% N", "family": "silicate glasses and oxynitrides", "design": {"base": "Si", "second": "B", "second_percent": 8, "third": null, "third_percent": 0, "fourth": null, "fourth_percent": 0, "nitrogen": 61}, "nominal_atomic_percent": {"B": 3.2, "N": 36.62, "O": 23.41, "Si": 36.77}, "method": "One cell of this glass, which learned potentials quenched from the melt and DFT then relaxed. One cell's values scatter about the glass's. Springs kept the hot anions from pairing. So fast a quench leaves more disorder than a real glass has, and the composition may really crystallise or unmix. VASP then calculated the cells in r²SCAN+rVV10 at one k-point, without spin. A cell counts as relaxed if no force is over 0.15 eV/Å. A learned potential proposes how the ions follow a strain or a field, and directions in which it slides are pinned. That can leave one cell's modulus a fifth too high. The moduli are Voigt's averages, an upper bound. Neighbours are counted within 1.32 times the cation's usual distance to its three nearest anions, and their means are over the cations. The mean bond length averages each kind of bond's median. The formation energy is from the elements' crystals and molecules, whose runs had their own cutoff and k-meshes, with no correction. The electrons' responses are plain r²SCAN's. The spectrum is of independent electrons on a finer mesh, with the empty bands raised by HSE06's shift. Tauc's line is fitted where α is 30,000 to 200,000 per cm, and no gap is given where it ends well below the cells' lowest transitions. The index is at 633 nm, from ε∞ in a finite field, with that spectrum's dispersion.", "check_against_measurements": {"summary": "Against measurements on dense films and bulk glasses of oxides and oxynitrides, this method's mean error, and its root-mean-square error in a change, were: density 1% low and 5% (45 cases); Young's modulus 18% low and 21% (29 cases); index 1% high and 3% (34 cases); dielectric constant κ 3% low and 37% (76 cases); Tauc gap 13% low and 23% (31 cases, and 1 with no value). Over amorphous materials of all sorts, they were 1% high and 2% for 50 bond lengths, and 1% high and 13% for 53 coordination numbers. No formation energy or thermal conductivity was compared.", "properties": {"density": {"bar": "met", "least_change_taken_as_resolved": "12%"}, "Young's modulus": {"bar": "missed, with an error in a change of 21% (23% among films), against a bar of 11% and 64% for predicting no change", "least_change_taken_as_resolved": "26%"}, "refractive index": {"bar": "missed, with an error in a change of 4.1% among films, against a bar of 3.5% and 19% for predicting no change", "least_change_taken_as_resolved": "7%"}, "dielectric constant κ": {"bar": "missed, with an error in a change of 37% (45% among films), against a bar of 15% and 90% for predicting no change", "least_change_taken_as_resolved": "57%"}, "Tauc gap": {"bar": "missed, with an error in a change of 23%, against a bar of 9% and 39% for predicting no change", "least_change_taken_as_resolved": "26%"}, "mean bond length": {"bar": "missed, with an error in a change of 2.7% among films, against a bar of 2% and 22% for predicting no change", "least_change_taken_as_resolved": "4%"}, "mean coordination number": {"bar": "missed, with an error in a change of 13% (15% among films), against a bar of 10% and 69% for predicting no change", "least_change_taken_as_resolved": "17%"}}}, "atoms_in_the_cell": {"B": 3, "N": 37, "O": 23, "Si": 37}, "density_g_per_cm3": 2.866, "youngs_modulus_gpa": 194.759, "mean_coordination": 3.95, "mean_bond_length_angstrom": 1.691, "formation_energy_ev_per_atom": -1.652, "static_dielectric_constant": 6.993, "refractive_index": 1.857, "tauc_gap_ev": 5.144, "bulk_modulus_gpa": 131.845, "shear_modulus_gpa": 77.667, "electronic_dielectric_constant": 3.367, "hse06_gap_between_levels_at_gamma_ev": 3.831, "failures": [], "structure_from_the_learned_potential": {"cubic_cell_side_angstrom": 10.435, "positions_angstrom": {"B": [[0.146, 9.405, 8.468], [7.564, 4.367, 2.372], [3.562, 2.083, 2.903]], "N": [[7.927, 4.196, 9.573], [1.218, 9.748, 2.313], [8.045, 8.599, 9.838], [4.444, 6.927, 1.586], [4.627, 7.593, 4.246], [3.658, 0.126, 6.243], [9.355, 9.976, 7.919], [5.291, 0.263, 7.998], [6.054, 4.524, 8.159], [0.981, 4.563, 6.274], [3.505, 0.204, 10.08], [3.034, 3.075, 10.302], [8.848, 4.782, 1.748], [8.967, 8.855, 3.747], [7.317, 0.537, 2.357], [10.274, 2.139, 7.801], [5.086, 2.692, 6.489], [1.185, 1.546, 5.355], [7.205, 6.937, 5.032], [6.561, 6.552, 0.052], [2.181, 5.381, 1.091], [4.779, 2.108, 2.133], [9.664, 6.205, 4.244], [0.291, 3.82, 10.105], [9.576, 9.964, 1.114], [5.157, 4.457, 0.63], [5.079, 5.359, 5.547], [9.832, 3.245, 5.003], [9.976, 7.426, 1.585], [1.052, 1.22, 10.367], [5.756, 2.027, 9.875], [8.935, 2.089, 0.176], [10.324, 8.065, 9.041], [7.55, 2.058, 7.345], [6.595, 8.365, 2.118], [6.574, 5.288, 2.89], [10.039, 1.474, 2.665]], "O": [[0.708, 4.833, 3.137], [2.391, 8.065, 0.119], [1.873, 5.509, 8.809], [2.121, 9.383, 4.635], [7.224, 4.042, 5.312], [3.941, 9.405, 2.502], [3.413, 4.384, 7.359], [5.525, 8.327, 6.702], [2.876, 1.847, 8.042], [7.382, 3.005, 2.343], [1.441, 9.843, 8.584], [2.699, 6.547, 6.121], [2.176, 7.469, 2.712], [6.428, 1.758, 4.489], [3.607, 8.519, 8.291], [9.228, 7.908, 6.471], [3.354, 1.157, 3.859], [6.488, 9.473, 4.52], [3.152, 5.268, 3.757], [2.522, 2.986, 2.644], [7.878, 6.677, 8.117], [9.073, 0.867, 5.467], [5.666, 9.413, 10.357]], "Si": [[6.317, 1.852, 2.879], [1.916, 4.44, 10.099], [4.962, 8.13, 2.623], [0.051, 4.783, 4.803], [10.1, 1.667, 4.403], [0.519, 2.856, 6.366], [5.969, 8.075, 5.194], [2.281, 4.573, 2.607], [4.938, 4.341, 6.918], [7.066, 5.638, 9.086], [2.505, 0.482, 5.089], [9.534, 8.385, 0.093], [10.104, 8.924, 2.472], [10.341, 2.211, 9.55], [2.798, 6.965, 1.243], [5.215, 0.366, 9.673], [9.106, 3.881, 0.29], [2.606, 1.57, 9.654], [0.591, 0.596, 1.452], [8.805, 7.521, 4.978], [4.469, 9.414, 7.245], [6.702, 2.566, 5.881], [6.548, 5.38, 4.635], [3.787, 6.234, 4.907], [5.686, 5.764, 1.33], [9.841, 5.962, 2.506], [6.708, 8.231, 0.322], [6.839, 3.047, 8.777], [2.188, 5.383, 7.199], [8.693, 1.088, 1.544], [4.249, 1.415, 7.213], [7.404, 9.451, 3.169], [2.486, 9.022, 3.109], [8.997, 1.036, 7.148], [8.759, 8.121, 8.142], [4.689, 2.962, 0.523], [2.707, 9.209, 9.444]]}}, "structure_relaxed_by_dft": {"cubic_cell_side_angstrom": 10.429, "positions_angstrom": {"B": [[0.153, 9.397, 8.447], [7.56, 4.358, 2.364], [3.558, 2.075, 2.915]], "N": [[7.918, 4.202, 9.562], [1.233, 9.756, 2.299], [8.047, 8.592, 9.835], [4.435, 6.918, 1.593], [4.629, 7.586, 4.249], [3.656, 0.115, 6.238], [9.35, 9.974, 7.912], [5.293, 0.258, 7.994], [6.043, 4.518, 8.151], [0.963, 4.585, 6.284], [3.509, 0.21, 10.079], [3.031, 3.082, 10.297], [8.84, 4.778, 1.74], [8.971, 8.847, 3.739], [7.31, 0.529, 2.358], [10.265, 2.135, 7.793], [5.082, 2.688, 6.482], [1.178, 1.547, 5.354], [7.209, 6.929, 5.027], [6.545, 6.552, 0.041], [2.176, 5.381, 1.098], [4.773, 2.103, 2.143], [9.672, 6.218, 4.231], [0.293, 3.816, 10.093], [9.573, 9.953, 1.106], [5.187, 4.442, 0.639], [5.077, 5.356, 5.545], [9.833, 3.251, 4.995], [9.986, 7.423, 1.571], [1.057, 1.218, 10.354], [5.758, 2.023, 9.88], [8.929, 2.088, 0.173], [10.316, 8.056, 9.017], [7.544, 2.061, 7.346], [6.597, 8.355, 2.114], [6.58, 5.283, 2.888], [10.025, 1.468, 2.662]], "O": [[0.695, 4.818, 3.129], [2.384, 8.063, 0.124], [1.889, 5.525, 8.813], [2.095, 9.372, 4.636], [7.228, 4.035, 5.309], [3.949, 9.405, 2.504], [3.391, 4.379, 7.328], [5.526, 8.315, 6.707], [2.883, 1.848, 8.033], [7.384, 2.993, 2.346], [1.447, 9.836, 8.581], [2.698, 6.564, 6.127], [2.165, 7.476, 2.721], [6.423, 1.748, 4.492], [3.615, 8.507, 8.301], [9.23, 7.907, 6.465], [3.338, 1.138, 3.86], [6.494, 9.46, 4.525], [3.128, 5.265, 3.774], [2.519, 2.983, 2.659], [7.856, 6.678, 8.105], [9.055, 0.878, 5.46], [5.664, 9.408, 10.351]], "Si": [[6.314, 1.841, 2.882], [1.913, 4.444, 10.097], [4.964, 8.125, 2.623], [0.042, 4.792, 4.808], [10.09, 1.672, 4.396], [0.519, 2.866, 6.366], [5.971, 8.061, 5.199], [2.274, 4.57, 2.611], [4.924, 4.336, 6.91], [7.046, 5.633, 9.077], [2.49, 0.474, 5.099], [9.541, 8.377, 0.085], [10.119, 8.918, 2.467], [10.335, 2.2, 9.536], [2.789, 6.965, 1.252], [5.216, 0.368, 9.669], [9.101, 3.881, 0.279], [2.608, 1.574, 9.647], [0.592, 0.604, 1.445], [8.805, 7.524, 4.969], [4.468, 9.403, 7.245], [6.699, 2.562, 5.879], [6.547, 5.374, 4.633], [3.783, 6.235, 4.91], [5.684, 5.765, 1.331], [9.837, 5.959, 2.493], [6.706, 8.227, 0.32], [6.835, 3.042, 8.776], [2.177, 5.4, 7.198], [8.678, 1.092, 1.545], [4.252, 1.406, 7.201], [7.407, 9.437, 3.17], [2.488, 9.034, 3.109], [8.987, 1.036, 7.143], [8.749, 8.11, 8.135], [4.688, 2.958, 0.531], [2.712, 9.21, 9.448]]}}, "run_times": ["melt and quench on the learned potential PET-MAD-S 1.6 (with VASP's single points, to correct its pressure), 6 runs (100 to 103 atoms): 5,249 to 10,079 s each on 4 vCPUs (AMD EPYC).", "r²SCAN+rVV10 relaxation in VASP, 6 runs (100 to 103 atoms): 181 to 425 s each on 16 vCPUs (AMD EPYC, Intel Xeon).", "r²SCAN response to a field in VASP, 4 runs (100 atoms): 441 to 1,616 s each on 16 vCPUs (AMD EPYC, Intel Xeon).", "r²SCAN+rVV10 force constants in VASP, 4 runs (100 atoms): 411 to 1,844 s each on 16 vCPUs (AMD EPYC, Intel Xeon).", "r²SCAN+rVV10 elastic constants in VASP, 6 runs (100 to 103 atoms): 544 to 1,264 s each on 16 vCPUs (AMD EPYC, Intel Xeon).", "HSE06 levels in VASP, 4 runs (100 atoms): 94 to 115 s each on 16 vCPUs (AMD EPYC, Intel Xeon).", "r²SCAN optical spectrum in VASP, 4 runs (100 atoms): 463 to 654 s each on 16 vCPUs (AMD EPYC, Intel Xeon)."]}